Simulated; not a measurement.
{"material": "amorphous SiO₂/largely crystalline HfO₂ with an oxide layer of Y, at 10.9×10¹⁴ cations/cm²", "family": "thinner and thicker dipole layers between amorphous silica and largely crystalline hafnia", "design": {"dopant": "Y", "codopant": null, "share": 50, "cations": 12}, "added_cations_1e14_per_cm2": {"Y": 10.88}, "method": "Learned potentials made this structure. NEP89 quenched the two films, and PET-MAD relaxed them, and then, with every mass set to 25 u, melted the middle of the stack at 5000 K, held it at 3200 K for 4.5 ps, cooled it to 1400 K in 9 ps and then to 100 K, and relaxed it. r²SCAN at 500 eV (PAW, Γ point, dipole correction) then relaxed it for up to 12 steps, towards 0.12 eV/Å. Atoms tagged 0 stayed where the potentials put them, and those tagged 2 moved as one body. The undoped stacks' and crystalline oxides' values were calculated beforehand in the DFT code, with the same PAW files. A threshold shift is the vacuum step of a blank, which is the same stack with a layer of HfO₂, less this stack's. The blank's layer has as many cations as this one. What HSE06 adds to the blank is taken from a blank with eight. No cell was tested for whether bonds still join the silica to the hafnia.", "check_against_measurements": "At this dose the method failed its check. With La, Al and Y, mean shifts from the blank were 0.37 V off, where predicting no shift gives 0.29, though the three came out in the measured order. From the stack with no layer, which wasn't the check's zero, they were 0.20 V off. The measured values were interpolated or scaled from other doses, and the other elements and quantities are unchecked at this one. Measured with Y alone, in other stacks: −0.14 V for 0.1 nm of its oxide, and −0.22 V for 0.7 nm (Zheng et al., IEEE Transactions on Electron Devices, 2022).", "limits": "There is no silicon channel, gate metal or fixed charge, and the layer was put at the interface by hand. The potentials have no explicit long-range electrostatics. PET-MAD's energies favour large dipoles more than r²SCAN's do, so it probably exaggerates differences between layers. The slab's free faces can set its gap. The melt's height is fixed by an assumed volume for each oxide, which the added thickness mostly repeats.", "note": "This is one small glass. Its step scatters from glass to glass by 0.6 to 1.2 V, depending on the layer, so only the mean of many is a prediction. A state's shares are as the DFT code divides it among the atoms, and another division would give other shares.", "zero_of_the_shifts": "The blank only adds HfO₂ to HfO₂, which should shift nothing, yet its vacuum step lies 0.41 ± 0.05 V from that of the stack with no layer, for an unknown cause. So the zero of these shifts is unsure by about that much, and those from the blank were mostly more negative than the measured ones.", "threshold_shift_of_all_cells_V": {"mean": -0.667, "standard_error": 0.079, "cells": 128, "mean_from_the_stack_with_no_layer": -0.257}, "r2SCAN": {"vacuum_step_hafnia_less_silica_eV": -0.393, "slab_gap_eV": 4.025, "highest_filled_state_shares": {"O": 0.95, "Si": 0.0, "Hf": 0.05, "Y": 0.0}, "lowest_empty_state_shares": {"O": 0.4, "Si": 0.0, "Hf": 0.58, "Y": 0.02}, "threshold_shift_V": -1.006, "largest_force_left_eV_per_angstrom": 0.305, "dopants": {"Y": {"effective_coordination_number": 5.35, "oxygen_bond_angstrom": 2.282, "share_of_its_oxygens_on_Si": 0.28, "share_of_its_oxygens_on_Hf": 0.64}}, "Si_O_Si_bridges": 43, "oxygens_on_one_Si": 10, "O_O_bonds": 0}, "structure_from_the_learned_potentials": {"cell_angstrom": [10.5, 10.5, 31.0], "elements": "O Si O O O Si Si Si Si O O Si O O Si O O Si O O O Si O O O O O Si Si Si O O O O O Si O Si O Si O O O Si Si O O O Si Si O O Si O Si O O O O O O Si O O Si O O O O O O Si Hf O O Hf O Hf O Hf O O Hf O Hf O O O O O Hf Hf Hf O O Hf O O O Hf O Hf O Hf O O O O Hf Hf Hf Hf O Hf O O O Hf O O O O O Hf O Hf O O O O Hf O O O O Hf O O O O O Hf O O O O O Y O Y O Y O O O O O Y O O O Y Y Y Y Y O Y O O O O Y Y", "tags": "000101101000011110101101111000110100010111000001100111101000011001010111222211211122221111112221221122221111221112222112212122111112211121222211111111111111111111111111111111", "positions_angstrom": [[9.705, 2.914, 5.494], [5.353, 4.503, 6.905], [2.316, 9.972, 6.019], [6.032, 3.946, 10.936], [0.91, 6.389, 7.834], [9.434, 5.976, 12.161], [6.599, 9.466, 11.243], [0.956, 6.766, 6.235], [1.83, 8.555, 11.412], [6.154, 0.969, 8.1], [7.594, 1.298, 5.932], [10.492, 2.656, 8.644], [0.578, 3.699, 7.549], [7.506, 8.694, 10.137], [5.927, 2.297, 10.983], [0.557, 5.96, 12.058], [1.63, 9.986, 10.63], [9.18, 1.547, 6.271], [5.407, 10.035, 10.284], [6.654, 5.392, 6.525], [9.108, 4.353, 12.324], [0.521, 8.618, 14.332], [1.204, 1.643, 9.022], [0.766, 8.596, 12.692], [10.493, 5.121, 16.607], [7.412, 1.816, 10.392], [9.512, 1.803, 12.094], [7.882, 5.614, 7.531], [3.874, 9.891, 6.555], [2.011, 6.292, 9.02], [1.33, 7.274, 17.57], [6.327, 6.33, 10.164], [5.508, 2.968, 6.388], [1.73, 7.452, 10.201], [10.183, 0.298, 5.921], [0.75, 9.684, 6.484], [4.953, 0.424, 5.853], [7.742, 7.18, 9.804], [9.308, 1.839, 7.869], [1.769, 4.944, 11.574], [9.668, 0.232, 10.033], [5.705, 1.838, 12.455], [0.666, 5.363, 5.412], [6.073, 1.426, 6.535], [3.725, 6.947, 6.718], [9.153, 5.271, 6.686], [5.13, 4.514, 8.526], [1.959, 4.948, 9.909], [10.068, 3.232, 11.608], [10.303, 4.247, 6.228], [4.221, 5.457, 6.26], [9.91, 3.337, 9.988], [0.712, 0.117, 9.458], [7.76, 10.378, 11.959], [6.298, 4.761, 9.6], [3.804, 10.355, 8.119], [1.129, 3.48, 11.958], [2.442, 7.147, 5.782], [4.506, 8.368, 6.48], [0.769, 9.697, 8.117], [0.193, 8.203, 6.018], [8.613, 0.927, 11.057], [6.116, 8.544, 12.465], [7.91, 7.113, 8.181], [4.909, 0.551, 9.069], [3.28, 8.396, 12.135], [7.689, 4.542, 8.752], [4.7, 1.912, 9.938], [3.37, 6.848, 8.314], [9.615, 9.379, 14.7], [8.9, 6.528, 10.711], [1.132, 6.303, 16.244], [0.91, 6.528, 25.149], [0.902, 2.526, 23.581], [0.91, 5.051, 23.765], [4.408, 1.274, 25.162], [0.555, 1.209, 16.573], [3.79, 2.026, 18.895], [2.66, 5.378, 25.582], [9.134, 0.591, 16.222], [7.947, 3.805, 19.775], [9.521, 9.064, 21.86], [6.157, 3.937, 24.055], [6.16, 0.126, 25.588], [0.906, 1.271, 25.161], [7.906, 10.305, 23.767], [9.627, 4.047, 22.009], [8.49, 2.33, 15.228], [5.745, 0.752, 18.611], [4.255, 5.815, 20.431], [7.876, 7.704, 21.289], [8.169, 2.674, 21.472], [7.908, 6.527, 25.152], [4.405, 7.775, 23.574], [0.908, 10.306, 23.76], [0.874, 8.282, 21.278], [2.657, 2.568, 25.536], [7.903, 2.528, 23.576], [6.055, 9.062, 21.965], [5.165, 0.227, 16.634], [6.16, 7.817, 25.529], [7.907, 1.276, 25.16], [4.409, 10.302, 23.773], [2.658, 3.936, 24.06], [7.334, 6.897, 16.096], [7.328, 6.429, 19.504], [2.07, 3.637, 21.647], [2.723, 8.883, 21.946], [6.158, 9.189, 24.057], [9.657, 9.192, 24.046], [5.637, 10.424, 20.473], [6.086, 4.962, 20.383], [1.716, 1.851, 19.432], [4.409, 6.522, 25.157], [2.652, 7.82, 25.527], [9.65, 2.572, 25.538], [7.904, 7.777, 23.567], [1.518, 1.749, 21.371], [9.732, 6.68, 20.868], [9.659, 5.382, 25.579], [4.407, 5.051, 23.766], [7.836, 4.332, 17.238], [9.658, 7.823, 25.517], [4.429, 7.58, 21.446], [4.405, 2.524, 23.576], [2.657, 9.188, 24.052], [7.336, 1.018, 20.79], [1.878, 6.623, 20.704], [0.391, 4.51, 19.333], [3.93, 1.054, 20.698], [7.0, 2.726, 18.076], [9.659, 0.128, 25.577], [6.158, 5.376, 25.58], [6.246, 6.551, 21.768], [4.819, 8.778, 16.476], [0.652, 5.062, 21.186], [2.653, 0.126, 25.58], [4.77, 8.627, 19.754], [7.908, 5.055, 23.764], [0.91, 7.777, 23.563], [6.155, 2.568, 25.531], [9.656, 3.939, 24.061], [8.61, 1.516, 18.051], [3.324, 0.622, 17.521], [3.161, 5.294, 12.234], [4.866, 7.075, 14.177], [2.615, 5.66, 16.067], [4.742, 6.705, 12.102], [5.384, 3.372, 19.225], [1.39, 9.722, 17.506], [4.944, 6.131, 17.778], [3.843, 9.049, 14.313], [0.855, 9.546, 19.789], [0.504, 7.08, 14.944], [6.431, 3.756, 21.921], [7.198, 10.247, 15.893], [10.07, 1.571, 21.113], [0.894, 3.031, 17.657], [5.718, 2.311, 16.57], [6.348, 4.331, 14.573], [4.73, 0.453, 14.717], [7.553, 8.348, 14.53], [9.202, 10.43, 19.646], [2.971, 5.827, 18.584], [8.346, 4.803, 15.164], [6.238, 7.814, 18.0], [7.517, 8.999, 19.752], [4.887, 5.571, 15.687], [9.713, 9.659, 17.599], [2.902, 3.682, 18.051], [8.667, 6.624, 13.42], [1.792, 9.277, 15.126], [6.411, 2.115, 14.444], [9.077, 5.511, 18.589]]}, "structure_after_r2SCAN": {"cell_angstrom": [10.5, 10.5, 31.0], "elements": "O Si O O O Si Si Si Si O O Si O O Si O O Si O O O Si O O O O O Si Si Si O O O O O Si O Si O Si O O O Si Si O O O Si Si O O Si O Si O O O O O O Si O O Si O O O O O O Si Hf O O Hf O Hf O Hf O O Hf O Hf O O O O O Hf Hf Hf O O Hf O O O Hf O Hf O Hf O O O O Hf Hf Hf Hf O Hf O O O Hf O O O O O Hf O Hf O O O O Hf O O O O Hf O O O O O Hf O O O O O Y O Y O Y O O O O O Y O O O Y Y Y Y Y O Y O O O O Y Y", "tags": "000101101000011110101101111000110100010111000001100111101000011001010111222211211122221111112221221122221111221112222112212122111112211121222211111111111111111111111111111111", "positions_angstrom": [[9.705, 2.914, 5.494], [5.353, 4.503, 6.905], [2.316, 9.972, 6.019], [6.086, 3.895, 10.902], [0.91, 6.389, 7.834], [9.529, 6.094, 12.027], [6.532, 9.437, 11.29], [0.956, 6.766, 6.235], [1.996, 8.547, 11.246], [6.154, 0.969, 8.1], [7.594, 1.298, 5.932], [10.492, 2.656, 8.644], [0.578, 3.699, 7.549], [7.434, 8.657, 10.192], [5.965, 2.254, 10.863], [0.652, 5.975, 12.036], [1.876, 10.011, 10.487], [9.18, 1.547, 6.271], [5.388, 10.064, 10.31], [6.654, 5.392, 6.525], [9.099, 4.49, 12.233], [0.649, 8.87, 14.041], [1.204, 1.643, 9.022], [0.874, 8.721, 12.433], [10.268, 5.426, 16.219], [7.439, 1.726, 10.29], [9.367, 1.884, 12.104], [7.882, 5.614, 7.531], [3.874, 9.891, 6.555], [2.011, 6.292, 9.02], [1.441, 7.464, 17.155], [6.403, 6.286, 10.214], [5.508, 2.968, 6.388], [1.641, 7.472, 10.091], [10.183, 0.298, 5.921], [0.75, 9.684, 6.484], [4.953, 0.424, 5.853], [7.766, 7.179, 9.796], [9.308, 1.839, 7.869], [1.804, 4.883, 11.562], [9.775, 0.205, 10.133], [5.758, 1.738, 12.308], [0.666, 5.363, 5.412], [6.073, 1.426, 6.535], [3.725, 6.947, 6.718], [9.153, 5.271, 6.686], [5.13, 4.514, 8.526], [1.988, 4.945, 9.903], [10.001, 3.28, 11.592], [10.303, 4.247, 6.228], [4.221, 5.457, 6.26], [9.885, 3.341, 9.968], [0.79, 0.111, 9.461], [7.763, 10.324, 11.958], [6.31, 4.759, 9.592], [3.804, 10.355, 8.119], [1.067, 3.461, 11.945], [2.442, 7.147, 5.782], [4.506, 8.368, 6.48], [0.769, 9.697, 8.117], [0.193, 8.203, 6.018], [8.616, 0.882, 11.052], [6.043, 8.55, 12.557], [7.91, 7.113, 8.181], [4.909, 0.551, 9.069], [3.42, 8.192, 11.916], [7.689, 4.542, 8.752], [4.691, 1.943, 9.866], [3.37, 6.848, 8.314], [9.806, 9.752, 14.338], [9.058, 6.577, 10.54], [1.005, 6.502, 15.902], [1.08, 6.667, 24.599], [1.072, 2.665, 23.031], [1.08, 5.19, 23.215], [4.578, 1.413, 24.612], [0.789, 1.585, 15.992], [3.991, 2.183, 18.283], [2.83, 5.516, 25.031], [9.361, 1.039, 15.764], [8.098, 3.962, 19.276], [9.662, 9.218, 21.305], [6.327, 4.076, 23.505], [6.33, 0.264, 25.038], [1.076, 1.41, 24.611], [8.076, 10.443, 23.217], [9.786, 4.215, 21.445], [8.626, 2.883, 14.962], [5.931, 0.985, 18.09], [4.421, 5.995, 19.888], [7.993, 7.883, 20.763], [8.359, 2.794, 20.949], [8.078, 6.666, 24.602], [4.575, 7.914, 23.024], [1.078, 10.445, 23.21], [1.026, 8.475, 20.754], [2.827, 2.706, 24.986], [8.073, 2.666, 23.026], [6.211, 9.224, 21.406], [5.388, 0.423, 16.086], [6.33, 7.956, 24.979], [8.077, 1.414, 24.61], [4.579, 10.441, 23.222], [2.828, 4.074, 23.51], [7.849, 7.284, 15.924], [7.429, 6.584, 19.081], [2.235, 3.782, 21.044], [2.885, 9.068, 21.398], [6.328, 9.328, 23.507], [9.827, 9.33, 23.496], [5.772, 10.583, 19.914], [6.229, 5.108, 19.95], [1.913, 2.133, 18.742], [4.579, 6.661, 24.606], [2.822, 7.959, 24.976], [9.82, 2.71, 24.988], [8.074, 7.916, 23.017], [1.748, 1.892, 20.662], [9.891, 6.847, 20.289], [9.829, 5.521, 25.029], [4.577, 5.19, 23.216], [7.576, 4.712, 16.869], [9.828, 7.961, 24.966], [4.562, 7.749, 20.914], [4.575, 2.662, 23.026], [2.827, 9.327, 23.502], [7.475, 1.168, 20.266], [2.072, 6.799, 20.277], [0.718, 4.803, 18.758], [4.015, 1.214, 20.111], [7.112, 2.952, 17.622], [9.829, 0.266, 25.027], [6.328, 5.514, 25.03], [6.371, 6.708, 21.299], [5.578, 8.977, 15.775], [0.819, 5.228, 20.682], [2.823, 0.264, 25.03], [4.903, 8.795, 19.211], [8.078, 5.193, 23.214], [1.08, 7.915, 23.013], [6.325, 2.707, 24.98], [9.826, 4.078, 23.51], [8.774, 1.816, 17.59], [3.557, 0.638, 17.046], [3.225, 5.054, 12.23], [4.431, 6.862, 14.272], [2.216, 5.435, 15.754], [4.936, 6.284, 12.375], [5.519, 3.524, 18.8], [1.556, 10.052, 17.029], [4.813, 6.344, 17.167], [4.038, 9.028, 13.952], [1.037, 9.802, 19.306], [0.489, 7.339, 14.627], [6.609, 3.868, 21.414], [7.4, 10.918, 15.218], [10.258, 1.746, 20.518], [1.176, 3.465, 16.922], [5.664, 2.632, 16.122], [6.245, 4.663, 14.023], [4.653, 0.594, 14.337], [7.738, 8.762, 14.382], [9.331, 10.625, 19.134], [2.96, 6.015, 18.221], [8.269, 5.237, 14.868], [6.335, 7.814, 17.506], [7.646, 9.161, 19.204], [4.541, 5.042, 15.535], [9.889, 10.046, 17.079], [3.279, 3.872, 17.354], [8.693, 6.859, 13.168], [1.976, 9.429, 14.806], [6.626, 2.409, 14.105], [9.156, 5.685, 18.173]]}, "run_times": ["melt and quench of 2 cells with the learned potential PET-MAD, 64 runs (174 atoms): 2,222 to 5,512 s each on 4 vCPUs (AMD EPYC, Intel Xeon).", "r²SCAN relaxation, 128 runs (174 atoms): 111 to 937 s each on 16 vCPUs (AMD EPYC, Intel Xeon).", "HSE06 single point, 4 runs (174 atoms): 446 to 554 s each on 16 vCPUs (AMD EPYC)."]}